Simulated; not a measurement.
{"formula": "BaV6O11", "space_group": "P6_3/mmc", "property": "surface energy and work function", "of": {"face": "(1 0 -1 0)", "terminations": ["BaVO2 (out of BaVO4), with O at 0.17 Å beneath it as cut", "2 O (out of BaVO4), with 4 V at 0.80 Å, BaVO4 at 1.62 Å and O at 1.81 Å beneath it as cut"]}, "method": {"name": "r²SCAN on a slab", "program": "dft", "known_error": "In our r²SCAN tests on four faces of Fe and Ni, work functions were 0.25 to 1.0 eV too low, and Fe's mean surface energy matched measurement; other magnets' are untested."}, "notes": ["The slab was started in the crystal's magnetic order, and no other was tried at the face.", "The surface stress is rough: in our test on one face of a metal, it went from 0.8 to 1.9 N/m with the mesh and the thickness.", "The moments are sizes, for each element's outermost atoms, however deep those lie. Each is within a sphere whose radius is about 0.4 of its atom's shortest bond, so a change in that bond at the face changes the value by that alone.", "The cut shares one plane's atoms unevenly between the two sides, and a face that ends in a whole plane can have very different values.", "The cut breaks 15.6 V–O (1.84 to 2.02 Å) and 7.8 Ba–O (2.79 to 2.91 Å) bonds per nm², for the two new faces together.", "The slab's two sides differ, so its energy and stress are their means, and any pair of numbers is in the order of the terminations.", "The slab's atoms weren't shaken in DFT, so any distortion that orders the orbitals at the face may have been missed. In our tests with a U on six faces whose ions have a choice of orbitals, shaking lowered two surface energies, by 12 and 23%.", "The slab is bare and stoichiometric. A learned potential (PET-OMat) chose its cut and starting positions, from which r²SCAN relaxed it, with its middle held. A reconstruction may have been missed, and no other thickness was tried.", "The remaining notes are on the crystal's structure and ground state.", "Without a U, r²SCAN can turn an insulating oxide or halide with moments into a metal.", "r²SCAN can give a metal moments that are too large, or that the real one lacks, and can choose the wrong order."], "caution": "Some of these results are doubtful; see the notes after them.", "values": {"mean_surface_energy_J_per_m2": 1.49, "work_function_eV": [3.27, 4.11], "mean_tensile_surface_stress_averaged_over_directions_N_per_m": 1.7, "outer_atoms_move_out_from_slab_middle_A": [{"Ba": -0.1, "V": -0.16, "O": -0.23}, {"O": 0.11}], "moment_within_spheres_of_topmost_atoms_μB": [{"V": 1.37}, {"V": 1.26}], "their_moment_within_spheres_in_the_crystal_μB": [{"V": 1.37}, {"V": 1.26}]}, "structure": {"cell": {"a": 5.802, "c": 13.227}, "sites": [["Ba", "2c", "1/3", "2/3", 0.25], ["V", "2d", "1/3", "2/3", 0.75], ["V", "4e", 0, 0, 0.1471], ["V", "6g", 0.5, 0, 0], ["O", "4f", "1/3", "2/3", 0.5856], ["O", "6h", 0.8502, 0.7004, 0.25], ["O", "12k", 0.1705, 0.341, 0.0789]], "relaxed_in": "r²SCAN", "starting_structure": "a calculated one from the Materials Project", "slab": {"atoms": 108, "thickness_A": 15.1, "surface_cell": {"a": 5.8, "b": 13.23, "gamma": 90.0}}}, "ground_state": {"method": "r²SCAN", "program": "dft", "energy_above_hull_meV_per_atom": 1, "magnetic_order": "ferromagnetic"}, "notes_on_the_results": {"notes": ["Relaxing moves O atoms by up to 1.7 Å, so the values are of a face that has rearranged, and may no longer end as it was cut.", "In r²SCAN+U (U = 1 eV on V) the crystal has a gap of 0.37 eV. Here it's relaxed and cut without the U, which our slabs keep only for closed shells, or for magnets with a clear gap. The slab's d or f electrons may still have settled in other orbitals than the crystal's, which isn't checked directly.", "The remaining notes are on the crystal's structure and ground state.", "The V ions lie on a symmetry axis and, by a rough count from the net moment, may have their d level partly filled, and no run started from a Jahn–Teller distortion that alternates from ion to ion. So r²SCAN could have missed a gap that needs such a distortion, or an order of the orbitals or charges."]}, "run_times": {"this_property": ["The learned potential PET-OMat, first guess at the structure, which DFT may not use (36 atoms): 11 s on 4 vCPUs (AMD EPYC).", "The learned potential PET-OMat, screening and relaxations of candidate slabs, 6 runs: from 11 s (at most 96 atoms) to 7.0 min (at most 163 atoms, 7 faces) on 16 vCPUs (AMD EPYC), summing to 16 min.", "r²SCAN relaxation in a fixed cell, 2 runs (spin-polarised, cell with vacuum): 90 s (36 atoms, 49 k-points, 7 steps) and 4.9 min (108 atoms, 21 k-points, 9 steps) on 16 vCPUs (AMD EPYC).", "r²SCAN relaxation in a fixed cell (108 atoms, 21 k-points, spin-polarised, cell with vacuum, 11 steps): 11 min on 32 vCPUs (AMD EPYC).", "r²SCAN single point, 5 runs (spin-polarised): from 40 s (36 atoms, 500 k-points) to 8.4 min (108 atoms, 50 k-points, cell with vacuum) on 16 vCPUs (AMD EPYC), summing to 18 min.", "r²SCAN single point (108 atoms, 40 k-points, spin-polarised, cell with vacuum): 9.5 min on 32 vCPUs (AMD EPYC).", "Together these used 21 vCPU-hours.", "These runs were for 3 cuts of its faces together."]}}